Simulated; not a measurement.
{"formula": "Cs3Nb2OCl10", "space_group": "I4/mmm", "property": "magnetic ground state among collinear orders", "method": {"name": "r²SCAN+rVV10", "program": "dft", "known_error": "On insulators without a U in our tests, it told rightly whether a magnet has a net moment or is an antiferromagnet in 124 of 135, missed measured ordered moments by 0.4 μB on average, and gave an order to 9 of 22 that really have none. Its competing phases and elements may have used any of our builds. Put on one zero, their energies agreed within 0.13 meV per atom in nine of ten, but about one magnetic run in fifty ended in another state."}, "notes": ["The moments are spins alone, and a site's is that within a sphere whose radius is about 0.4 of its atom's shortest bond."], "caution": "Some of these results are doubtful; see the notes after them.", "values": {"magnetic_order": "ferromagnetic", "kind_of_order_is_decided_in_this_method": false, "net_moment_μB_per_formula_unit": 1.0, "magnetisation_T": 0.024, "site_moments_μB": {"Nb": 0.22, "O": -0.07}, "list_of_orders_from_another_structure_or_filling": [{"order": "parallel spins", "energy_meV_per_magnetic_atom": 0}, {"order": "spins opposed in none of the Nb–Nb pairs at 3.76 Å and half at 7.32 Å", "energy_meV_per_magnetic_atom": 0.2}, {"order": "spins opposed in none of the Nb–Nb pairs at 3.76 Å and all at 7.32 Å", "energy_meV_per_magnetic_atom": 0.5}, {"order": "spins opposed in all of the Nb–Nb pairs at 3.76 Å and all at 7.32 Å", "energy_meV_per_magnetic_atom": 51}]}, "structure": {"cell": {"a": 7.388, "c": 17.79}, "sites": [["Cs", "2a", 0, 0, 0], ["Cs", "4d", 0, 0.5, 0.25], ["Nb", "4e", 0, 0, 0.3942], ["O", "2b", 0, 0, 0.5], ["Cl", "4e", 0, 0, 0.2541], ["Cl", "16m", 0.23, 0.23, 0.3886]], "relaxed_in": "r²SCAN+rVV10", "starting_structure": "a calculated one, made by putting other elements into a structure from the Materials Project or the Crystallography Open Database and relaxing it with the learned potential PET-OMat"}, "ground_state": {"method": "r²SCAN+rVV10", "program": "dft", "energy_above_hull_meV_per_atom": 4}, "notes_on_the_results": {"notes": ["By their coarse meshes of k-points, the list's energies can be several meV off.", "The runs in the list of orders had another structure, spin state or filling of the orbitals than the ground state, so their energies don't measure the coupling of its spins.", "The magnetic order is undecided, since the lowest states are too close to rank with confidence. One of them has opposed spins and no net moment, and the values are for another. The pairs that O bridges at over 140° are Nb–O–Nb at 3.76 Å (180°).", "This is the lowest state found from 19 collinear starts. The list's distances and energies, per Nb, are from rougher runs with fewer k-points, on one structure close to the final one. With the two compared states relaxed and with the full k-points, the best other state lies 0.2 meV per Nb higher. In the rougher runs, an opposed order at +0.2 meV per Nb has a gap in r²SCAN+rVV10 that is 0.12 eV wider than parallel spins'. The list leaves out further states, from +51 up.", "Parallel spins gain 36 meV per Nb on leaving the crystal's symmetry, under which the electrons share a degenerate level's orbitals equally. That comes from filling some of those orbitals rather than others, together with the distortion, and mostly from the filling if the atoms hardly move.", "In r²SCAN+rVV10, a gap as narrow as this crystal's is often half the real one, or less."]}}